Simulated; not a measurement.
{"material": "AuGa₂ on InAlP₂(110)", "family": "semiconductors under one contact", "design": {"semiconductor": "InAlP2", "face": "(110)", "contact": "AuGa2"}, "name": "AuGa₂ on InAlP₂(110)", "semiconductor": "InAlP2", "semiconductor_face": "(110)", "contact": "AuGa2", "contact_structure": "fluorite type", "contact_space_group": "Fm-3m", "spin": "none, so any magnetic order is left out", "terminating_element": null, "segregated_element": null, "method": "Periodic cells of alternating semiconductor and contact, each with two interfaces and its own orientation of the contact, which takes the strain. The learned potential PET-MAD chose each cell's endings and arrangement. Our DFT code then relaxed all but the semiconductor's middle in r²SCAN (PAW, 480 eV). That build's own runs of the bulk crystals set its energies and levels against tables of the crystals' lattices, energies of formation and HSE06 band edges. Those tables and the comparison with measurements were made beforehand, with older builds of our DFT code. The potential searched cells 1 and 2 twice, on slabs with 6 and with 12 Å of the contact, and the first structure was kept unless the second was over 0.02 J/m² lower by that potential. A barrier joins r²SCAN's Fermi level to the bulk's HSE06 band edges through the electrostatic potential in that middle, with spin–orbit coupling in the valence edge. It and the interface energy are means of the cell's two interfaces. The interface energy is against the bulk semiconductor and the strained contact, whose strain energy is the learned potential's, at the chemical potentials given, which are in the middle of any range that is left free, and against the pure element for any added atoms. That with no reservoir has each cell at the potentials that favour it least, of those that the two crystals allow with the difference between the two mixed elements held as given. A relaxation has settled once its forces are under 0.12 eV/Å and the next step promises under 0.03 eV, or once they are under 0.35 eV/Å and two steps have gained under 0.03 eV.", "check_against_measurements": {"summary": "The calculated electron barriers were compared with 84 published values, for cleanly laid metals and a few silicides on 16 semiconductors, and their difference between two semiconductors under one contact was 0.42 eV off (root mean square), or 0.38 eV without two partly finished cases. Diamond, SiC, GaN and ZnO were then set aside, as their barriers had been 0.6 to 1.2 eV off in separate checks of changing the contact, and on the other eleven it was 0.30 eV off, against 0.58 eV for predicting none, with barriers that were 0.16 eV too low on average, and nearly 0.4 eV on ZnS, ZnTe and CdTe. The difference between two contacts on one III–V crystal was worse than predicting none, and so was that between two nitrides or other such compounds on Si or Ge. On Ge, counting a later comparison, six of the seven contacts that were calculated under 0.35 eV measure 0.49 to 0.60. The ordered alloys, InAs, GaSb, AlSb, AlP, BP, BAs, BeTe, CdSe, the polar faces of CdS, compound contacts on any of these but Si and Ge, hole barriers, interface energies and the effect of changing the face are unchecked.", "properties": {"electron barrier": {"bar": "missed, with an error in a change of 0.42 eV, against a bar of 0.40 and 1.50 for predicting no change, once two partly finished cases are counted", "least_change_taken_as_resolved": "0.45 eV"}}, "failed": {"a barrier's change between two contacts on one III–V crystal": "an error in a change of 0.22 eV, against a bar of 0.40 and 0.17 for predicting no change", "a barrier's change between two nitrides or other such compounds on Si or Ge": "an error in a change of 0.36 eV, against a bar of 0.40 and 0.26 for predicting no change"}}, "notes": ["every interface is clean and at 0 K; the search lets the outer 3 to 4 Å of each crystal mix, which for a reactive metal can take up most or all of the contact, as that may be only 11 Å thick", "the search is short and can miss the lowest arrangement, and the barriers have no image lowering or band bending", "the k-mesh is shifted to leave out the zone's centre, so states at a band's very edge aren't sampled; a negative barrier means that the Fermi level lies in the band, and its size is rough", "VASP supplied the band edges' small steps from the k-mesh to the true extrema, and the spin–orbit shift", "the two mixed elements' chemical potentials differ as the energies of formation of InP and AlP do, or as nearly as the contact allows", "InAlP₂ is an ordered crystal, which stands for the alloy with equal parts"], "caution": "Some of these results are doubtful; see the notes after them.", "electron_barrier_eV": 1.29, "hole_barrier_eV": 0.94, "hse06_band_gap_eV": 2.23, "interface_energy_J_per_m2": 0.57, "interface_energy_with_no_reservoir_J_per_m2": 0.71, "values_are": "means over the cells", "cells_without_a_result": 0, "barrier_standard_error_eV": 0.08, "barrier_standard_error_is": "from the 0.14 eV by which such a contact's cells usually scatter", "chemical_potentials_against_the_elements_eV": {"In": -0.36, "Al": -1.1, "P": -0.36, "Au": -0.34, "Ga": -0.17}, "cells": [{"contact_face": "(100)", "contact_strains_percent": [4.0, -1.6], "area_angstrom2": 114.2, "formula": "Al30Au24Ga54In34P65", "electron_barrier_eV": 1.25, "hole_barrier_eV": 0.98, "interface_energy_J_per_m2": 0.74, "rough_electron_barriers_at_the_semiconductors_upper_and_lower_faces_from_the_field_in_its_middle_eV": [1.15, 1.35], "k_mesh": [4, 2, 1], "largest_force_eV_per_angstrom": 0.073, "relaxation_settled": true, "thickest_mixed_layer_angstrom": 0.3, "contact_atoms": 78, "contact_atoms_over_3.6_angstrom_from_the_semiconductors": 56, "structure_from_the_learned_potential": {"lattice_angstrom": [[-8.024, 5.692, 0.0], [-4.012, -11.384, 0.0], [-1.503, 3.064, 39.538]], "species": ["Ga", "Ga", "Ga", "Ga", "Ga", "Ga", "Ga", "Ga", "Ga", "Ga", "Ga", "Ga", "Au", "Au", "Au", "Au", "Au", "Au", "Ga", "Ga", "Ga", "Ga", "Ga", "Ga", "Ga", "In", "In", "P", "P", "In", "Ga", "In", "P", "P", "P", "P", "P", "Al", "P", "P", "P", "Al", "Al", "Al", "Al", "In", "In", "In", "In", "In", "P", "P", "P", "P", "P", "Al", "P", "Al", "P", "Al", "P", "Al", "P", "Al", "P", "In", "In", "In", "In", "In", "P", "P", "P", "P", "P", "Al", "P", "Al", "P", "Al", "P", "Al", "P", "Al", "P", "In", "In", "In", "In", "In", "P", "P", "P", "P", "P", "Al", "P", "Al", "P", "Al", "P", "Al", "P", "Al", "P", "In", "In", "In", "In", "In", "P", "P", "P", "P", "P", "Al", "P", "Al", "P", "Al", "P", "Al", "P", "Al", "P", "P", "P", "P", "P", "P", "In", "In", "In", "In", "In", "Al", "Al", "P", "Al", "Al", "Al", "P", "P", "P", "P", "P", "P", "P", "P", "In", "In", "P", "In", "In", "In", "Ga", "Ga", "Ga", "Ga", "Ga", "Ga", "Ga", "Ga", "Ga", "Ga", "Au", "Au", "Au", "Au", "Au", "Au", "Ga", "Ga", "Ga", "Ga", "Ga", "Ga", "Ga", "Ga", "Ga", "Ga", "Ga", "Ga", "Au", "Au", "Au", "Au", "Au", "Au", "Ga", "Ga", "Ga", "Ga", "Ga", "Ga", "Ga", "Ga", "Ga", "Ga", "Ga", "Ga", "Au", "Au", "Au", "Au", "Au", "Au"], "cartesian_positions_angstrom": [[-10.617, -4.307, -16.822], [-5.601, -9.132, -16.756], [-4.601, 3.178, -16.676], [-8.503, 1.191, -16.509], [-7.481, -5.321, -16.592], [-4.78, -6.098, -16.55], [-2.397, -0.729, -16.511], [-7.608, 4.008, -16.592], [-5.73, 0.291, -16.289], [-9.43, -1.453, -16.313], [-6.617, -2.433, -16.162], [-3.74, -3.473, -16.132], [-9.6, -6.286, -15.402], [-3.549, 1.266, -15.357], [-3.64, -8.069, -15.425], [-1.492, -2.598, -15.014], [-7.554, -0.427, -14.558], [-5.82, -4.414, -14.67], [-5.27, -9.922, -14.168], [-10.48, -4.257, -14.104], [-7.946, 4.976, -13.99], [-9.777, 0.751, -13.941], [-3.994, -5.996, -13.785], [-7.795, -5.694, -13.704], [-5.25, 0.705, -13.5], [-5.997, -2.95, -12.341], [-2.065, -2.624, -12.228], [-7.969, -1.23, -12.211], [-4.176, -1.126, -12.112], [-6.062, -8.672, -12.022], [-5.899, 2.651, -11.983], [-9.959, -2.801, -11.994], [-8.093, -7.144, -11.864], [-7.777, 4.121, -11.818], [-4.069, -7.11, -11.751], [-2.043, -4.328, -10.196], [-6.039, -4.351, -10.13], [-8.023, 0.067, -10.16], [-5.988, 1.328, -10.016], [-1.994, 1.156, -10.02], [-9.974, -4.398, -9.998], [-4.056, -0.072, -9.994], [-7.934, 5.647, -9.987], [-7.989, -5.707, -9.967], [-4.037, -5.623, -9.956], [-2.003, -2.879, -8.08], [-5.989, -8.582, -8.062], [-6.061, -2.849, -8.069], [-6.01, 2.857, -8.009], [-10.011, -2.813, -8.017], [-8.031, -1.225, -8.096], [-4.013, -6.977, -7.997], [-7.988, -7.014, -7.988], [-4.022, -1.341, -7.99], [-8.021, 4.379, -7.984], [-8.024, -5.692, -6.018], [-6.018, 1.294, -6.018], [-8.024, 0.0, -6.018], [-10.03, -4.398, -6.018], [-4.012, -5.692, -6.018], [-2.006, 1.294, -6.018], [-4.012, 0.0, -6.018], [-6.018, -4.398, -6.018], [-12.035, -5.692, -6.018], [-2.006, -4.398, -6.018], [-6.018, 2.846, -4.012], [-10.03, -2.846, -4.012], [-6.018, -8.538, -4.012], [-6.018, -2.846, -4.012], [-2.006, -2.846, -4.012], [-8.024, -6.986, -4.012], [-8.024, -1.294, -4.012], [-4.012, -6.986, -4.012], [-4.012, -1.294, -4.012], [-8.024, 4.398, -4.012], [-8.024, -5.692, -2.006], [-6.018, 1.294, -2.006], [-8.024, 0.0, -2.006], [-10.03, -4.398, -2.006], [-4.012, -5.692, -2.006], [-2.006, 1.294, -2.006], [-4.012, 0.0, -2.006], [-6.018, -4.398, -2.006], [-12.035, -5.692, -2.006], [-2.006, -4.398, -2.006], [-6.018, 2.846, -0.0], [-10.03, -2.846, -0.0], [-6.018, -8.538, -0.0], [-6.018, -2.846, -0.0], [-2.006, -2.846, -0.0], [-8.024, -6.986, 0.0], [-8.024, -1.294, 0.0], [-4.012, -6.986, 0.0], [-4.012, -1.294, 0.0], [-8.024, 4.398, 0.0], [-8.024, -5.692, 2.006], [-6.018, 1.294, 2.006], [-8.024, 0.0, 2.006], [-10.03, -4.398, 2.006], [-4.012, -5.692, 2.006], [-2.006, 1.294, 2.006], [-4.012, 0.0, 2.006], [-6.018, -4.398, 2.006], [-12.035, -5.692, 2.006], [-2.006, -4.398, 2.006], [-6.018, 2.846, 4.012], [-10.03, -2.846, 4.012], [-6.018, -8.538, 4.012], [-6.018, -2.846, 4.012], [-2.006, -2.846, 4.012], [-8.024, -6.986, 4.012], [-8.024, -1.294, 4.012], [-4.012, -6.986, 4.012], [-4.012, -1.294, 4.012], [-8.024, 4.398, 4.012], [-8.024, -5.692, 6.018], [-6.018, 1.294, 6.018], [-8.024, 0.0, 6.018], [-10.03, -4.398, 6.018], [-4.012, -5.692, 6.018], [-2.006, 1.294, 6.018], [-4.012, 0.0, 6.018], [-6.018, -4.398, 6.018], [-12.035, -5.692, 6.018], [-2.006, -4.398, 6.018], [-8.019, 4.334, 7.929], [-4.046, -1.306, 8.007], [-4.001, -6.98, 8.033], [-8.022, -1.274, 8.041], [-8.03, -6.99, 8.042], [-6.013, -8.519, 8.009], [-2.039, -2.851, 8.029], [-10.014, -2.852, 8.049], [-6.044, -2.869, 8.051], [-6.007, 2.81, 8.077], [-7.995, 5.649, 9.865], [-4.041, 0.041, 9.97], [-1.987, 1.239, 9.948], [-8.038, 0.032, 10.046], [-4.04, -5.698, 10.051], [-8.015, -5.751, 10.09], [-2.042, -4.398, 10.054], [-10.008, -4.431, 10.057], [-6.047, -4.401, 10.093], [-6.029, 1.335, 10.167], [-7.952, 4.222, 11.752], [-4.084, -1.166, 11.968], [-4.025, -7.058, 12.002], [-8.124, -1.299, 12.014], [-2.132, -2.794, 12.028], [-6.05, -2.78, 12.079], [-7.928, -7.1, 12.11], [-5.9, -8.758, 12.07], [-10.09, -2.965, 12.176], [-5.906, 2.651, 12.43], [-0.107, 0.304, 13.218], [-8.127, -0.096, 14.059], [-4.167, -0.169, 14.154], [-7.134, -6.159, 14.159], [-4.349, -6.187, 14.198], [-9.959, -4.75, 14.297], [-5.672, -3.88, 14.38], [-2.757, -3.965, 14.376], [-8.26, 2.988, 14.451], [-2.107, 1.178, 14.452], [-6.186, 1.376, 14.932], [-6.063, -7.957, 15.647], [-10.064, -0.401, 15.665], [-8.075, 5.261, 15.687], [-8.009, -4.319, 15.751], [-4.124, -2.272, 15.778], [-4.257, 2.39, 16.658], [-5.222, -0.249, 16.903], [-4.028, -7.042, 17.017], [-8.005, 0.614, 16.991], [-9.041, -2.314, 17.011], [-2.096, -1.301, 17.035], [-6.978, 3.284, 17.017], [-6.12, -3.244, 17.128], [-10.123, -5.17, 17.109], [-5.087, -9.864, 17.11], [-2.999, -4.164, 17.22], [-6.943, -6.17, 17.252], [-7.046, -1.246, 18.54], [-4.982, -5.092, 18.638], [-11.071, -3.237, 18.563], [-9.045, -7.125, 18.493], [-3.229, 0.623, 18.453], [-9.0, 2.489, 18.596], [-5.106, -0.322, 20.12], [-3.016, -4.092, 20.131], [-9.087, -2.187, 19.939], [-7.061, -6.121, 19.98], [-5.094, -9.985, 19.922], [-6.973, 3.314, 20.049], [-3.965, -7.01, 20.033], [-10.132, -5.216, 20.019], [-4.152, 2.406, 20.103], [-2.189, -1.31, 20.005], [-7.987, 0.604, 20.167], [-6.035, -3.153, 20.06], [-8.111, -4.153, 21.35], [-6.044, -8.076, 21.402], [-8.126, 5.151, 21.472], [-6.092, 1.503, 21.783], [-4.111, -2.208, 21.656], [-9.964, -0.273, 21.588]]}, "structure_relaxed_in_r2scan": {"lattice_angstrom": [[-8.024, 5.692, 0.0], [-4.012, -11.384, 0.0], [-1.524, 3.059, 39.522]], "species": ["Ga", "Ga", "Ga", "Ga", "Ga", "Ga", "Ga", "Ga", "Ga", "Ga", "Ga", "Ga", "Au", "Au", "Au", "Au", "Au", "Au", "Ga", "Ga", "Ga", "Ga", "Ga", "Ga", "Ga", "In", "In", "P", "P", "In", "Ga", "In", "P", "P", "P", "P", "P", "Al", "P", "P", "P", "Al", "Al", "Al", "Al", "In", "In", "In", "In", "In", "P", "P", "P", "P", "P", "Al", "P", "Al", "P", "Al", "P", "Al", "P", "Al", "P", "In", "In", "In", "In", "In", "P", "P", "P", "P", "P", "Al", "P", "Al", "P", "Al", "P", "Al", "P", "Al", "P", "In", "In", "In", "In", "In", "P", "P", "P", "P", "P", "Al", "P", "Al", "P", "Al", "P", "Al", "P", "Al", "P", "In", "In", "In", "In", "In", "P", "P", "P", "P", "P", "Al", "P", "Al", "P", "Al", "P", "Al", "P", "Al", "P", "P", "P", "P", "P", "P", "In", "In", "In", "In", "In", "Al", "Al", "P", "Al", "Al", "Al", "P", "P", "P", "P", "P", "P", "P", "P", "In", "In", "P", "In", "In", "In", "Ga", "Ga", "Ga", "Ga", "Ga", "Ga", "Ga", "Ga", "Ga", "Ga", "Au", "Au", "Au", "Au", "Au", "Au", "Ga", "Ga", "Ga", "Ga", "Ga", "Ga", "Ga", "Ga", "Ga", "Ga", "Ga", "Ga", "Au", "Au", "Au", "Au", "Au", "Au", "Ga", "Ga", "Ga", "Ga", "Ga", "Ga", "Ga", "Ga", "Ga", "Ga", "Ga", "Ga", "Au", "Au", "Au", "Au", "Au", "Au"], "cartesian_positions_angstrom": [[-10.568, -4.318, -16.839], [-5.586, -9.117, -16.763], [-4.598, 3.179, -16.69], [-8.501, 1.161, -16.505], [-7.47, -5.366, -16.57], [-4.803, -6.092, -16.548], [-2.378, -0.702, -16.5], [-7.627, 4.003, -16.606], [-5.741, 0.294, -16.275], [-9.37, -1.436, -16.316], [-6.592, -2.399, -16.14], [-3.769, -3.489, -16.151], [-9.629, -6.31, -15.403], [-3.542, 1.287, -15.337], [-3.595, -8.055, -15.465], [-1.509, -2.612, -15.046], [-7.566, -0.397, -14.487], [-5.811, -4.393, -14.664], [-5.25, -9.916, -14.201], [-10.475, -4.242, -14.106], [-7.959, 4.967, -14.01], [-9.817, 0.772, -13.972], [-3.996, -6.007, -13.796], [-7.83, -5.634, -13.695], [-5.261, 0.651, -13.5], [-5.995, -2.969, -12.294], [-2.059, -2.646, -12.212], [-7.956, -1.258, -12.164], [-4.166, -1.144, -12.118], [-6.078, -8.681, -12.037], [-5.889, 2.633, -11.993], [-9.966, -2.795, -11.979], [-8.1, -7.138, -11.897], [-7.773, 4.11, -11.842], [-4.088, -7.114, -11.764], [-2.042, -4.333, -10.187], [-6.043, -4.367, -10.106], [-8.02, 0.051, -10.138], [-5.994, 1.326, -10.018], [-1.996, 1.157, -10.029], [-9.983, -4.402, -10.003], [-4.058, -0.074, -9.995], [-7.942, 5.64, -10.0], [-8.0, -5.724, -9.969], [-4.04, -5.634, -9.953], [-2.004, -2.879, -8.075], [-5.991, -8.586, -8.064], [-6.062, -2.847, -8.059], [-6.013, 2.853, -8.01], [-10.009, -2.823, -8.016], [-8.034, -1.235, -8.082], [-4.013, -6.988, -7.997], [-7.993, -7.022, -7.989], [-4.024, -1.342, -7.993], [-8.024, 4.377, -7.992], [-8.024, -5.692, -6.018], [-6.018, 1.294, -6.018], [-8.024, 0.0, -6.018], [-10.03, -4.398, -6.018], [-4.012, -5.692, -6.018], [-2.006, 1.294, -6.018], [-4.012, 0.0, -6.018], [-6.018, -4.398, -6.018], [-12.035, -5.692, -6.018], [-2.006, -4.398, -6.018], [-6.018, 2.846, -4.012], [-10.03, -2.846, -4.012], [-6.018, -8.538, -4.012], [-6.018, -2.846, -4.012], [-2.006, -2.846, -4.012], [-8.024, -6.986, -4.012], [-8.024, -1.294, -4.012], [-4.012, -6.986, -4.012], [-4.012, -1.294, -4.012], [-8.024, 4.398, -4.012], [-8.024, -5.692, -2.006], [-6.018, 1.294, -2.006], [-8.024, 0.0, -2.006], [-10.03, -4.398, -2.006], [-4.012, -5.692, -2.006], [-2.006, 1.294, -2.006], [-4.012, 0.0, -2.006], [-6.018, -4.398, -2.006], [-12.035, -5.692, -2.006], [-2.006, -4.398, -2.006], [-6.018, 2.846, 0.0], [-10.03, -2.846, 0.0], [-6.018, -8.538, 0.0], [-6.018, -2.846, 0.0], [-2.006, -2.846, 0.0], [-8.024, -6.986, 0.0], [-8.024, -1.294, 0.0], [-4.012, -6.986, 0.0], [-4.012, -1.294, 0.0], [-8.024, 4.398, 0.0], [-8.024, -5.692, 2.006], [-6.018, 1.294, 2.006], [-8.024, 0.0, 2.006], [-10.03, -4.398, 2.006], [-4.012, -5.692, 2.006], [-2.006, 1.294, 2.006], [-4.012, 0.0, 2.006], [-6.018, -4.398, 2.006], [-12.035, -5.692, 2.006], [-2.006, -4.398, 2.006], [-6.018, 2.846, 4.012], [-10.03, -2.846, 4.012], [-6.018, -8.538, 4.012], [-6.018, -2.846, 4.012], [-2.006, -2.846, 4.012], [-8.024, -6.986, 4.012], [-8.024, -1.294, 4.012], [-4.012, -6.986, 4.012], [-4.012, -1.294, 4.012], [-8.024, 4.398, 4.012], [-8.024, -5.692, 6.018], [-6.018, 1.294, 6.018], [-8.024, 0.0, 6.018], [-10.03, -4.398, 6.018], [-4.012, -5.692, 6.018], [-2.006, 1.294, 6.018], [-4.012, 0.0, 6.018], [-6.018, -4.398, 6.018], [-12.035, -5.692, 6.018], [-2.006, -4.398, 6.018], [-8.019, 4.328, 7.927], [-4.042, -1.312, 8.009], [-4.003, -6.983, 8.035], [-8.021, -1.28, 8.045], [-8.025, -6.995, 8.04], [-6.008, -8.524, 8.011], [-2.037, -2.86, 8.035], [-10.016, -2.852, 8.049], [-6.042, -2.874, 8.054], [-6.002, 2.809, 8.074], [-7.994, 5.645, 9.857], [-4.041, 0.03, 9.972], [-1.987, 1.23, 9.951], [-8.029, 0.023, 10.053], [-4.032, -5.706, 10.058], [-8.011, -5.747, 10.078], [-2.036, -4.401, 10.066], [-10.01, -4.435, 10.052], [-6.038, -4.402, 10.101], [-6.026, 1.336, 10.163], [-7.953, 4.22, 11.756], [-4.084, -1.175, 11.985], [-4.01, -7.074, 12.014], [-8.12, -1.304, 12.041], [-2.136, -2.796, 12.032], [-6.051, -2.791, 12.089], [-7.93, -7.082, 12.102], [-5.913, -8.75, 12.058], [-10.076, -2.99, 12.171], [-5.887, 2.649, 12.426], [-0.19, 0.316, 13.195], [-8.117, -0.081, 14.064], [-4.18, -0.137, 14.152], [-7.115, -6.153, 14.142], [-4.328, -6.196, 14.196], [-10.058, -4.733, 14.324], [-5.641, -3.901, 14.41], [-2.79, -3.995, 14.386], [-8.271, 2.982, 14.436], [-2.14, 1.223, 14.467], [-6.198, 1.405, 14.937], [-6.071, -7.942, 15.676], [-10.059, -0.425, 15.66], [-8.082, 5.266, 15.656], [-8.036, -4.304, 15.691], [-4.11, -2.225, 15.79], [-4.285, 2.417, 16.689], [-5.234, -0.213, 16.881], [-4.032, -7.034, 17.022], [-7.987, 0.613, 16.984], [-9.03, -2.312, 17.004], [-2.04, -1.312, 17.073], [-6.974, 3.295, 16.987], [-6.134, -3.248, 17.107], [-10.132, -5.178, 17.122], [-5.091, -9.878, 17.113], [-2.959, -4.145, 17.194], [-6.943, -6.123, 17.242], [-7.028, -1.24, 18.519], [-4.946, -5.076, 18.623], [-11.074, -3.239, 18.551], [-9.048, -7.102, 18.482], [-3.245, 0.595, 18.454], [-8.978, 2.483, 18.616], [-5.103, -0.327, 20.154], [-2.998, -4.103, 20.121], [-9.071, -2.189, 19.942], [-7.035, -6.108, 19.962], [-5.105, -10.004, 19.929], [-6.951, 3.317, 20.058], [-3.948, -7.009, 20.022], [-10.161, -5.224, 20.014], [-4.16, 2.423, 20.086], [-2.19, -1.327, 20.017], [-7.945, 0.608, 20.15], [-6.064, -3.151, 20.033], [-8.122, -4.173, 21.318], [-6.041, -8.072, 21.39], [-8.148, 5.129, 21.477], [-6.079, 1.513, 21.788], [-4.138, -2.253, 21.646], [-9.918, -0.264, 21.599]]}}, {"contact_face": "(100)", "contact_strains_percent": [-1.3, -6.7], "area_angstrom2": 68.5, "formula": "Al18Au16Ga37In20P39", "electron_barrier_eV": 1.3, "hole_barrier_eV": 0.93, "interface_energy_J_per_m2": 0.73, "k_mesh": [6, 2, 1], "largest_force_eV_per_angstrom": 0.104, "relaxation_settled": true, "thickest_mixed_layer_angstrom": 0.3, "contact_atoms": 53, "contact_atoms_over_3.6_angstrom_from_the_semiconductors": 41, "structure_from_the_learned_potential": {"lattice_angstrom": [[0.0, 5.692, 0.0], [-12.035, 0.0, 0.0], [1.712, -2.742, 41.275]], "species": ["Ga", "Ga", "Ga", "Ga", "Ga", "Ga", "Ga", "Ga", "Au", "Au", "Au", "Au", "Ga", "Ga", "Ga", "Ga", "Ga", "Ga", "In", "In", "P", "P", "P", "Ga", "P", "P", "P", "Al", "Al", "Al", "In", "In", "In", "P", "P", "P", "Al", "P", "Al", "P", "Al", "P", "In", "In", "In", "P", "P", "P", "Al", "P", "Al", "P", "Al", "P", "In", "In", "In", "P", "P", "P", "Al", "P", "Al", "P", "Al", "P", "In", "In", "In", "P", "P", "P", "Al", "P", "Al", "P", "Al", "P", "P", "P", "P", "In", "In", "In", "Al", "Al", "P", "Al", "P", "P", "P", "P", "In", "P", "In", "In", "Ga", "Ga", "Ga", "Ga", "Ga", "Ga", "Au", "Au", "Au", "Au", "Ga", "Ga", "Ga", "Ga", "Ga", "Ga", "Ga", "Ga", "Au", "Au", "Au", "Au", "Ga", "Ga", "Ga", "Ga", "Ga", "Ga", "Ga", "Ga", "Au", "Au", "Au", "Au"], "cartesian_positions_angstrom": [[-1.485, 4.78, -17.455], [-7.42, 4.787, -17.411], [-4.488, 4.742, -17.406], [-10.435, 4.814, -17.384], [-10.406, 1.95, -17.329], [-1.519, 1.905, -17.326], [-7.415, 1.945, -17.372], [-4.488, 1.911, -17.29], [-12.003, 3.437, -15.882], [-8.873, 0.492, -15.756], [-2.997, 0.378, -15.741], [-5.978, 3.379, -15.729], [-10.642, 1.727, -14.424], [-1.343, 1.766, -14.42], [-7.346, 5.036, -14.128], [-4.644, 5.089, -14.117], [-0.021, 5.223, -14.116], [-6.073, 1.617, -13.991], [-2.019, 2.823, -12.126], [-10.003, 2.825, -12.135], [-4.145, 4.236, -11.943], [-7.877, 4.245, -11.94], [0.006, 4.396, -11.904], [-6.016, 2.8, -11.812], [-2.027, 1.29, -10.072], [-10.001, 1.296, -10.072], [-6.011, 1.298, -10.024], [-4.019, 5.674, -10.041], [-8.009, 5.684, -10.041], [0.005, 5.739, -9.997], [-2.01, 2.838, -8.05], [-10.02, 2.841, -8.049], [-6.016, 2.854, -8.017], [-4.01, 4.402, -8.02], [-12.033, 4.397, -8.02], [-8.019, 4.404, -8.023], [-8.024, 0.0, -6.018], [-10.03, 1.294, -6.018], [-4.012, 0.0, -6.018], [-6.018, 1.294, -6.018], [-12.035, 0.0, -6.018], [-2.006, 1.294, -6.018], [-10.03, 2.846, -4.012], [-6.018, 2.846, -4.012], [-2.006, 2.846, -4.012], [-8.024, 4.398, -4.012], [-4.012, 4.398, -4.012], [-12.035, 4.398, -4.012], [-8.024, 0.0, -2.006], [-10.03, 1.294, -2.006], [-4.012, 0.0, -2.006], [-6.018, 1.294, -2.006], [-12.035, 0.0, -2.006], [-2.006, 1.294, -2.006], [-10.03, 2.846, -0.0], [-6.018, 2.846, -0.0], [-2.006, 2.846, -0.0], [-8.024, 4.398, 0.0], [-4.012, 4.398, 0.0], [-12.035, 4.398, 0.0], [-8.024, 0.0, 2.006], [-10.03, 1.294, 2.006], [-4.012, 0.0, 2.006], [-6.018, 1.294, 2.006], [-12.035, 0.0, 2.006], [-2.006, 1.294, 2.006], [-10.03, 2.846, 4.012], [-6.018, 2.846, 4.012], [-2.006, 2.846, 4.012], [-8.024, 4.398, 4.012], [-4.012, 4.398, 4.012], [-12.035, 4.398, 4.012], [-8.024, 0.0, 6.018], [-10.03, 1.294, 6.018], [-4.012, 0.0, 6.018], [-6.018, 1.294, 6.018], [-12.035, 0.0, 6.018], [-2.006, 1.294, 6.018], [-0.018, 4.385, 8.013], [-8.021, 4.393, 8.018], [-4.007, 4.41, 8.023], [-10.038, 2.852, 8.02], [-6.014, 2.849, 8.039], [-2.015, 2.829, 8.053], [-4.017, 5.76, 10.0], [-8.016, 5.69, 10.024], [-10.053, 1.207, 9.957], [-0.025, 5.636, 10.042], [-6.039, 1.323, 10.065], [-1.982, 1.309, 10.096], [-4.021, 4.437, 11.92], [-8.07, 4.321, 11.967], [-10.045, 2.696, 11.968], [-11.989, 4.334, 12.04], [-6.006, 2.83, 12.146], [-2.029, 2.847, 12.16], [-4.011, 5.256, 14.135], [-8.694, 4.924, 14.162], [-11.436, 5.327, 14.158], [-9.507, 1.649, 14.35], [-5.522, 1.704, 14.459], [-2.781, 1.839, 14.459], [-1.137, 0.456, 15.793], [-7.409, 0.664, 15.808], [-10.171, 3.544, 15.827], [-4.194, 3.476, 15.899], [-11.708, 2.032, 17.308], [-5.789, 4.921, 17.319], [-5.804, 2.054, 17.375], [-2.644, 1.973, 17.372], [-2.697, 4.859, 17.462], [-11.706, 4.856, 17.49], [-8.783, 2.08, 17.513], [-8.759, 4.935, 17.552], [-1.178, 3.369, 19.032], [-10.301, 0.694, 19.109], [-7.221, 3.471, 19.067], [-4.266, 0.648, 18.966], [-11.779, 4.873, 20.651], [-8.746, 4.917, 20.665], [-8.747, 2.078, 20.724], [-5.725, 2.048, 20.663], [-5.719, 4.914, 20.627], [-2.739, 4.868, 20.554], [-2.742, 2.012, 20.646], [-11.776, 2.043, 20.773], [-1.296, 0.532, 22.274], [-10.248, 3.541, 22.324], [-7.221, 0.606, 22.281], [-4.208, 3.505, 22.245]]}, "structure_relaxed_in_r2scan": {"lattice_angstrom": [[0.0, 5.692, 0.0], [-12.035, 0.0, 0.0], [1.752, -2.784, 41.172]], "species": ["Ga", "Ga", "Ga", "Ga", "Ga", "Ga", "Ga", "Ga", "Au", "Au", "Au", "Au", "Ga", "Ga", "Ga", "Ga", "Ga", "Ga", "In", "In", "P", "P", "P", "Ga", "P", "P", "P", "Al", "Al", "Al", "In", "In", "In", "P", "P", "P", "Al", "P", "Al", "P", "Al", "P", "In", "In", "In", "P", "P", "P", "Al", "P", "Al", "P", "Al", "P", "In", "In", "In", "P", "P", "P", "Al", "P", "Al", "P", "Al", "P", "In", "In", "In", "P", "P", "P", "Al", "P", "Al", "P", "Al", "P", "P", "P", "P", "In", "In", "In", "Al", "Al", "P", "Al", "P", "P", "P", "P", "In", "P", "In", "In", "Ga", "Ga", "Ga", "Ga", "Ga", "Ga", "Au", "Au", "Au", "Au", "Ga", "Ga", "Ga", "Ga", "Ga", "Ga", "Ga", "Ga", "Au", "Au", "Au", "Au", "Ga", "Ga", "Ga", "Ga", "Ga", "Ga", "Ga", "Ga", "Au", "Au", "Au", "Au"], "cartesian_positions_angstrom": [[-1.502, 4.852, -17.374], [-7.402, 4.833, -17.407], [-4.552, 4.817, -17.417], [-10.448, 4.861, -17.357], [-10.411, 1.962, -17.306], [-1.55, 1.953, -17.303], [-7.412, 1.941, -17.346], [-4.531, 1.946, -17.336], [-11.998, 3.464, -15.871], [-8.864, 0.502, -15.734], [-3.098, 0.48, -15.74], [-5.991, 3.396, -15.748], [-10.645, 1.745, -14.43], [-1.334, 1.76, -14.438], [-7.337, 5.037, -14.119], [-4.643, 5.03, -14.127], [0.022, 5.237, -14.09], [-6.015, 1.59, -14.033], [-2.002, 2.789, -12.118], [-10.003, 2.794, -12.117], [-4.131, 4.208, -11.962], [-7.87, 4.209, -11.962], [0.013, 4.376, -11.909], [-6.002, 2.754, -11.837], [-2.02, 1.278, -10.069], [-9.995, 1.28, -10.07], [-6.006, 1.282, -10.03], [-4.017, 5.658, -10.042], [-7.997, 5.659, -10.043], [0.011, 5.721, -9.988], [-2.01, 2.832, -8.048], [-10.015, 2.833, -8.047], [-6.013, 2.844, -8.02], [-4.008, 4.391, -8.022], [-12.03, 4.383, -8.012], [-8.017, 4.392, -8.022], [-8.024, 0.0, -6.018], [-10.03, 1.294, -6.018], [-4.012, 0.0, -6.018], [-6.018, 1.294, -6.018], [-12.035, 0.0, -6.018], [-2.006, 1.294, -6.018], [-10.03, 2.846, -4.012], [-6.018, 2.846, -4.012], [-2.006, 2.846, -4.012], [-8.024, 4.398, -4.012], [-4.012, 4.398, -4.012], [-12.035, 4.398, -4.012], [-8.024, 0.0, -2.006], [-10.03, 1.294, -2.006], [-4.012, 0.0, -2.006], [-6.018, 1.294, -2.006], [-12.035, 0.0, -2.006], [-2.006, 1.294, -2.006], [-10.03, 2.846, 0.0], [-6.018, 2.846, 0.0], [-2.006, 2.846, 0.0], [-8.024, 4.398, 0.0], [-4.012, 4.398, 0.0], [-12.035, 4.398, 0.0], [-8.024, 0.0, 2.006], [-10.03, 1.294, 2.006], [-4.012, 0.0, 2.006], [-6.018, 1.294, 2.006], [-12.035, 0.0, 2.006], [-2.006, 1.294, 2.006], [-10.03, 2.846, 4.012], [-6.018, 2.846, 4.012], [-2.006, 2.846, 4.012], [-8.024, 4.398, 4.012], [-4.012, 4.398, 4.012], [-12.035, 4.398, 4.012], [-8.024, 0.0, 6.018], [-10.03, 1.294, 6.018], [-4.012, 0.0, 6.018], [-6.018, 1.294, 6.018], [-12.035, 0.0, 6.018], [-2.006, 1.294, 6.018], [-0.022, 4.378, 8.022], [-8.029, 4.383, 8.022], [-4.016, 4.4, 8.021], [-10.043, 2.843, 8.026], [-6.022, 2.844, 8.034], [-2.019, 2.828, 8.047], [-4.029, 5.742, 10.0], [-8.028, 5.666, 10.029], [-10.062, 1.196, 9.98], [-0.044, 5.637, 10.043], [-6.053, 1.31, 10.062], [-2.004, 1.311, 10.093], [-4.049, 4.419, 11.935], [-8.079, 4.291, 12.001], [-10.075, 2.705, 11.967], [-12.034, 4.324, 12.055], [-6.015, 2.783, 12.14], [-2.067, 2.815, 12.165], [-4.07, 5.267, 14.126], [-8.67, 4.954, 14.172], [-11.454, 5.278, 14.16], [-9.638, 1.603, 14.386], [-5.522, 1.748, 14.493], [-2.79, 1.816, 14.489], [-1.036, 0.557, 15.816], [-7.397, 0.662, 15.822], [-10.155, 3.558, 15.82], [-4.19, 3.507, 15.918], [-11.656, 2.06, 17.395], [-5.777, 4.936, 17.357], [-5.789, 2.047, 17.385], [-2.628, 2.003, 17.372], [-2.672, 4.919, 17.418], [-11.652, 4.898, 17.512], [-8.8, 2.064, 17.491], [-8.76, 4.951, 17.556], [-1.177, 3.453, 18.984], [-10.252, 0.679, 19.164], [-7.243, 3.474, 19.018], [-4.229, 0.661, 18.961], [-11.78, 4.89, 20.651], [-8.704, 4.909, 20.66], [-8.701, 2.079, 20.711], [-5.75, 2.038, 20.594], [-5.731, 4.92, 20.565], [-2.701, 4.903, 20.546], [-2.686, 2.035, 20.582], [-11.787, 2.077, 20.706], [-1.26, 0.599, 22.256], [-10.239, 3.526, 22.267], [-7.177, 0.607, 22.268], [-4.22, 3.487, 22.105]]}}, {"contact_face": "(110)", "contact_strains_percent": [-6.7, -7.0], "area_angstrom2": 45.7, "formula": "Al12Au12Ga22In12P26", "electron_barrier_eV": 1.32, "hole_barrier_eV": 0.91, "interface_energy_J_per_m2": 0.24, "k_mesh": [4, 4, 1], "largest_force_eV_per_angstrom": 0.091, "relaxation_settled": true, "thickest_mixed_layer_angstrom": 0.0, "contact_atoms": 34, "contact_atoms_over_3.6_angstrom_from_the_semiconductors": 24, "structure_from_the_learned_potential": {"lattice_angstrom": [[4.012, 5.692, 0.0], [-4.012, 5.692, 0.0], [3.833, 0.073, 39.391]], "species": ["Ga", "Ga", "Au", "Au", "Ga", "Ga", "Au", "Au", "Ga", "Ga", "In", "In", "P", "P", "P", "P", "Al", "Al", "In", "In", "P", "P", "Al", "P", "Al", "P", "In", "In", "P", "P", "Al", "P", "Al", "P", "In", "In", "P", "P", "Al", "P", "Al", "P", "In", "In", "P", "P", "Al", "P", "Al", "P", "P", "P", "In", "In", "Al", "Al", "P", "P", "P", "P", "Ga", "Ga", "Ga", "Ga", "Au", "Au", "Ga", "Au", "Ga", "Ga", "Ga", "Au", "Ga", "Ga", "Au", "Au", "Ga", "Ga", "Ga", "Ga", "Au", "Au", "Ga", "Ga"], "cartesian_positions_angstrom": [[-3.258, 5.903, -16.604], [0.254, 6.038, -16.54], [-1.431, 4.257, -15.638], [2.489, 4.835, -16.008], [0.65, 2.918, -15.986], [0.256, 8.715, -16.106], [-2.116, 6.94, -14.495], [1.725, 7.258, -14.549], [-0.116, 5.722, -13.623], [3.669, 5.825, -13.801], [-1.956, 8.375, -12.231], [1.991, 8.513, -12.211], [-0.037, 10.065, -11.979], [0.065, 4.253, -11.855], [-1.988, 6.956, -10.076], [1.995, 7.014, -10.095], [-0.014, 11.392, -10.013], [0.022, 5.673, -9.96], [-1.997, 8.513, -8.06], [2.002, 8.533, -8.051], [-0.006, 10.09, -8.018], [0.012, 4.375, -7.983], [-4.012, 5.692, -6.018], [-2.006, 6.986, -6.018], [0.0, 5.692, -6.018], [2.006, 6.986, -6.018], [2.006, 2.846, -4.012], [-2.006, 2.846, -4.012], [0.0, 10.09, -4.012], [0.0, 4.398, -4.012], [-4.012, 5.692, -2.006], [-2.006, 6.986, -2.006], [0.0, 5.692, -2.006], [2.006, 6.986, -2.006], [2.006, 2.846, 0.0], [-2.006, 2.846, 0.0], [0.0, 10.09, 0.0], [0.0, 4.398, 0.0], [-4.012, 5.692, 2.006], [-2.006, 6.986, 2.006], [0.0, 5.692, 2.006], [2.006, 6.986, 2.006], [2.006, 2.846, 4.012], [-2.006, 2.846, 4.012], [0.0, 10.09, 4.012], [0.0, 4.398, 4.012], [-4.012, 5.692, 6.018], [-2.006, 6.986, 6.018], [0.0, 5.692, 6.018], [2.006, 6.986, 6.018], [-0.003, 4.382, 7.999], [-0.005, 10.073, 7.988], [-2.011, 8.507, 8.075], [2.0, 8.507, 8.073], [-0.005, 11.348, 9.987], [-0.008, 5.648, 10.009], [-2.01, 6.974, 10.132], [1.997, 6.969, 10.122], [-0.007, 9.812, 11.786], [-0.02, 4.116, 11.826], [-2.019, 8.432, 12.031], [1.99, 8.424, 12.018], [-0.062, 5.555, 13.717], [-0.002, 11.238, 13.672], [-2.047, 7.157, 14.259], [1.979, 7.04, 14.154], [-0.065, 2.896, 14.956], [0.012, 8.927, 15.066], [-2.003, 4.79, 15.489], [1.954, 4.788, 15.525], [-1.663, 7.781, 16.877], [2.183, 8.049, 16.887], [-0.213, 3.488, 18.636], [0.438, 9.151, 18.657], [2.106, 4.41, 18.112], [-1.896, 5.414, 17.992], [0.493, 6.462, 18.261], [-0.23, 0.762, 18.222], [2.196, 5.803, 20.471], [-1.855, 6.175, 20.529], [0.021, 1.944, 20.74], [0.282, 7.6, 20.794], [-1.874, 3.662, 21.079], [2.182, 3.356, 21.166]]}, "structure_relaxed_in_r2scan": {"lattice_angstrom": [[4.012, 5.692, 0.0], [-4.012, 5.692, 0.0], [3.884, 0.075, 39.507]], "species": ["Ga", "Ga", "Au", "Au", "Ga", "Ga", "Au", "Au", "Ga", "Ga", "In", "In", "P", "P", "P", "P", "Al", "Al", "In", "In", "P", "P", "Al", "P", "Al", "P", "In", "In", "P", "P", "Al", "P", "Al", "P", "In", "In", "P", "P", "Al", "P", "Al", "P", "In", "In", "P", "P", "Al", "P", "Al", "P", "P", "P", "In", "In", "Al", "Al", "P", "P", "P", "P", "Ga", "Ga", "Ga", "Ga", "Au", "Au", "Ga", "Au", "Ga", "Ga", "Ga", "Au", "Ga", "Ga", "Au", "Au", "Ga", "Ga", "Ga", "Ga", "Au", "Au", "Ga", "Ga"], "cartesian_positions_angstrom": [[-3.331, 5.949, -16.58], [0.309, 6.064, -16.57], [-1.481, 4.311, -15.755], [2.474, 4.747, -15.941], [0.578, 2.904, -15.976], [0.255, 8.646, -16.087], [-2.089, 7.016, -14.49], [1.771, 7.219, -14.551], [-0.135, 5.649, -13.725], [3.719, 5.837, -13.79], [-1.928, 8.394, -12.186], [2.03, 8.478, -12.204], [0.012, 10.064, -11.979], [0.077, 4.271, -11.882], [-1.987, 6.953, -10.06], [2.002, 7.005, -10.076], [-0.01, 11.388, -10.0], [0.027, 5.675, -9.966], [-1.996, 8.516, -8.052], [2.005, 8.527, -8.047], [-0.001, 10.085, -8.013], [0.009, 4.375, -7.991], [-4.012, 5.692, -6.018], [-2.006, 6.986, -6.018], [0.0, 5.692, -6.018], [2.006, 6.986, -6.018], [2.006, 2.846, -4.012], [-2.006, 2.846, -4.012], [0.0, 10.09, -4.012], [0.0, 4.398, -4.012], [-4.012, 5.692, -2.006], [-2.006, 6.986, -2.006], [0.0, 5.692, -2.006], [2.006, 6.986, -2.006], [2.006, 2.846, 0.0], [-2.006, 2.846, 0.0], [0.0, 10.09, 0.0], [0.0, 4.398, 0.0], [-4.012, 5.692, 2.006], [-2.006, 6.986, 2.006], [0.0, 5.692, 2.006], [2.006, 6.986, 2.006], [2.006, 2.846, 4.012], [-2.006, 2.846, 4.012], [0.0, 10.09, 4.012], [0.0, 4.398, 4.012], [-4.012, 5.692, 6.018], [-2.006, 6.986, 6.018], [0.0, 5.692, 6.018], [2.006, 6.986, 6.018], [-0.001, 4.382, 7.997], [-0.002, 10.074, 7.989], [-2.007, 8.51, 8.062], [2.003, 8.51, 8.056], [0.006, 11.361, 9.975], [-0.006, 5.662, 9.993], [-2.005, 6.986, 10.111], [2.004, 6.974, 10.099], [-0.003, 9.822, 11.79], [-0.004, 4.12, 11.809], [-2.006, 8.433, 12.007], [1.997, 8.463, 11.951], [-0.079, 5.525, 13.739], [0.008, 11.237, 13.679], [-2.05, 7.15, 14.227], [1.982, 7.051, 14.069], [-0.063, 2.906, 14.932], [0.018, 8.842, 15.113], [-2.102, 4.843, 15.561], [1.999, 4.762, 15.457], [-1.724, 7.778, 16.902], [2.225, 8.055, 16.856], [-0.12, 3.444, 18.633], [0.36, 9.087, 18.694], [2.114, 4.528, 18.038], [-1.903, 5.313, 18.099], [0.455, 6.513, 18.219], [-0.189, 0.792, 18.223], [2.156, 5.795, 20.485], [-1.855, 6.141, 20.579], [0.039, 1.923, 20.772], [0.248, 7.583, 20.906], [-1.861, 3.642, 21.17], [2.188, 3.384, 21.253]]}}], "notes_on_the_results": {"notes": ["in cell 3 the two interfaces together are rich in the semiconductor's anions, as the search could choose among a face's endings and add atoms; a real contact with fewer to draw on could have another barrier", "in cell 3 part of the thin contact has sheared or left its crystal's sites, and the interface energy includes what that gained", "the search could add or remove atoms at the chemical potentials given, as if from a reservoir, and the interface energy includes what that gained; had the two crystals been their only source, with pure elements left over or the alloy's proportions shifted, the same cells would give 0.71 J/m², or less if those elements reacted in turn"]}, "run_times": ["structure search with the learned potential PET-MAD, 5 runs (84 to 207 atoms): 309 to 826 s each on 16 vCPUs (AMD EPYC).", "r²SCAN relaxation in our DFT code (84 atoms): 81 s on 16 vCPUs (Intel Xeon).", "r²SCAN single point in our DFT code (84 atoms): 131 s on 16 vCPUs (AMD EPYC).", "structure search with the learned potential PET-MAD, 3 runs (130 to 207 atoms): 633 to 857 s each on 16 vCPUs (Intel Xeon).", "r²SCAN relaxation of a contact's cell in our DFT code (207 atoms): 102 s on 32 vCPUs (AMD EPYC).", "r²SCAN single point of a contact's cell in our DFT code (207 atoms): 141 s on 32 vCPUs (Intel Xeon).", "r²SCAN single point of the bulk semiconductor in our DFT code (4 atoms): 7 s on 16 vCPUs (Intel Xeon).", "r²SCAN single points of the bulk references in our DFT code, 6 runs (1 to 4 atoms): 4 to 12 s each on 8 vCPUs (AMD EPYC, Intel Xeon).", "r²SCAN single points of the bulk references in our DFT code (1 atoms): 5 s on 16 vCPUs (AMD EPYC).", "r²SCAN relaxation of a contact's cell in our DFT code (130 atoms): 143 s on 16 vCPUs (Intel Xeon).", "r²SCAN single point of a contact's cell in our DFT code (130 atoms): 151 s on 16 vCPUs (Intel Xeon)."]}